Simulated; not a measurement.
{"step": "RhCl(CO)2* + Si* → Rh(CO)2* + SiCl*", "covered_by": "Si*, 4 in the cell, or 3.7 a nm²", "face": "Rh(211)", "about": "Part of a network of reactions for the thermal atomic layer deposition of Rh on itself. The slab was cut from the crystal at rev-vdW-DF2's lattice (a = 3.811 Å), and is 8.4 Å thick, with its lowest 50% of atoms held. It has (111) terraces three atoms wide, between (100) steps. In rev-vdW-DF2's tests of this slab with Cl, CO and an adatom, a finer k-mesh than the energies' moved an energy of adsorption by up to 0.02 eV (1.3%), a wider cell (where the site was the same) by 0.006 eV (0.4%), and more held layers by 0.03 eV (1.7%), where the percentages are of those energies' mean size. The clean slab has no moment in rev-vdW-DF2, but r²SCAN+rVV10 has a magnetic state that is 2 meV an atom lower, which isn't used.", "method": "Plane-wave PAW DFT in our DFT code. rev-vdW-DF2 made the structures and vibrations, from starts that learned potentials proposed, and r²SCAN+rVV10, optB88-vdW and RPBE are single points on those structures. optB88-vdW is close kin to rev-vdW-DF2, so their agreement shows little. RPBE has no dispersion, so it binds large fragments too weakly, to the slab and to each other. A star marks what is adsorbed. Energies are electronic, with no zero-point energy unless they say so. PET-MAD ran with D3 dispersion. The slab is Rh72, with its lowest 36 atoms held, in a cell of 1.07 nm² by 25 Å, with a dipole correction. Its k-mesh is 2×2 shifted for structures and 3×3 for energies, which are extrapolated from a Gaussian smearing of 0.2 eV. Each energy had a search for lower electronic states. rev-vdW-DF2's also tested for a magnet, and the other methods have spin only where it found one. In a bond or a structure the slab's atoms are marked (s) and the layer's (l), and z is from the slab's highest atom under the layer alone. Atoms count as bonded within 1.22 times the sum of their covalent radii plus 0.1 Å, and hollows of different stacking aren't told apart. Wavenumbers are with the slab held still, so by the reduced mass the stretch of a bond to one of its atoms is too low, by up to about half where that atom is much the lighter. The layer is held still too, so the stretch of a heavy atom's bond to one of its light atoms can be several times too low. The layer serves as the surface. Its atoms stay near their places in the lowest arrangement found in which all touch the slab, and none of the slab's moves by over about 1.8 Å. Each energy is taken against that layer alone. Whatever the equation names is added to the whole layer. Whether such a layer would form, or last at a process's temperature, isn't tested here. Each reactant and product is at its lowest found, in a cell of its own with the whole layer.", "the_layer_alone_in_rev-vdW-DF2": {"copies_by_their_bonds": {"Si to 5 Rh": 4}, "contacts_of_bonding_length_between_copies": {"Si–Si": 2}}, "search": "The learned potential PET-MAD began 18 scans and 40 guesses with the bonds half made, and refined the lowest. Another search began from a low pose of RhCl(CO)2* that DFT had relaxed. DFT tried only the lowest few paths, and a lower one may exist. Moves between sites are taken to be faster than the step.", "known_errors": ["Against 15 barriers of small molecules on Ru, Rh, Ir and NiAl, derived from measurements (three are those of functionals that match molecular beams, one of them RPBE), the mean absolute error was 0.41 eV (46% of the mean size) in rev-vdW-DF2, 0.50 (55%) in r²SCAN+rVV10, 0.35 (39%) in optB88-vdW and 0.16 (18%) in RPBE. On average rev-vdW-DF2 put the 7 from the gas 0.56 eV (77%) too low, the 5 splittings on the surface 0.29 eV (31%) too low and the 3 recombinations 0.28 eV (22%) too high. In rev-vdW-DF2, 29 differences between them of over 0.2 eV (0.87 on average) were 58% off, and 86% had the right sign. So rev-vdW-DF2 missed our pass mark (0.2 eV and 25%, with differences under 50% off and 85% right in sign). RPBE met it. Trends between faces are barely tested. No measured case had a halogen, a precursor or a large ligand, or was on Mo or a silicide.", "In all 26 whole reactions that were checked against tabulated enthalpies (of metal halides, carbonyls and RuO₄), all four methods put the way from the gaseous precursor to the film too far uphill, by a mean 1.6 to 1.9 eV a molecule (47% to 57% of the mean size). Their spread doesn't show this error, and how it's shared among the steps is unknown.", "That check is of clean faces. Among spectators only two values were checked, water's binding among O on Ru and CO's barrier to burning among O on Rh (with 0.44 of a layer, against the measured 0.5), and the mean absolute error was 0.18 eV (20% of the mean size) in rev-vdW-DF2, 0.33 (37%) in r²SCAN+rVV10, 0.18 (21%) in optB88-vdW and 0.27 (30%) in RPBE. These are too few for a pass.", "A lower arrangement may exist. A fragment that is no step's reactant has seldom had such a start.", "Of 161 random states and tops on covered faces, a search twice as long from another seed found one lower by over 0.1 eV for 29 (18%), by 1.12 eV at most, and only a higher one for 25. It found one for 1 of the 2 that had none.", "In 14 random cases with no spin in the narrower cells, VASP's r²SCAN+rVV10 gave the saddles' heights over their two ends within 0.008 eV of this program's on average (1.0% of their mean size), and 0.04 eV at worst."], "outcome": "The top is a saddle that was converged on DFT's forces, with a negative curvature along its mode. DFT relaxations from its two sides gave the structures before and after it. Those could stop at 0.05 eV/Å, so either may be a shelf and no true minimum.", "top_above_the_reactants_eV": {"covered": {"rev-vdW-DF2": 0.7, "r²SCAN+rVV10": 0.95, "optB88-vdW": 0.54, "RPBE": 0.69, "range": "0.41 eV, 57% of their mean size (0.41 eV without RPBE)"}}, "rise_of_the_top_from_the_clean_face_eV": {"r²SCAN+rVV10": -0.33, "optB88-vdW": -0.28, "RPBE": -0.4, "signs": "agree"}, "rates": {"about": "By transition-state theory, at kT/h over the highest in free energy of the top and the two sides, with no tunnelling, diffusion or count of equivalent paths. Where two fragments meet, a constant is per site, and is to be multiplied by both coverages. The adsorbate's atoms vibrate harmonically on a rigid slab, with imaginary modes and those under 50 cm⁻¹ raised to that, which understates the entropy of what is loosely bound. They leave out the layer's own vibrations and the entropy of its arrangements. The products apart have no energy here, so no rise to them is counted.", "°C": [200, 300, 400], "forward": {"rev-vdW-DF2_zero_point_change_to_the_top_eV": -0.02, "rev-vdW-DF2_prefactor_over_the_top_at_300_°C_per_s": "4.8e+12", "log10_rate_constant_per_s": {"rev-vdW-DF2": [5.4, 6.7, 7.6], "r²SCAN+rVV10": [2.7, 4.5, 5.7], "optB88-vdW": [7.1, 8.1, 8.8], "RPBE": [5.5, 6.8, 7.7], "range": [4.4, 3.6, 3.1], "range_without_RPBE": [4.4, 3.6, 3.1]}}}, "in_rev-vdW-DF2": {"apart": {"RhCl(CO)2*": "Rh to 2 Rh and 2 Si; C to 3 Rh; Cl to 2 Rh", "Si*": "Si to 5 Rh and 2 Si"}, "along_the_path": {"before": {"eV_against_the_top_on_the_structures_mesh": -0.2, "parting_Rh1–Cl6_Å": 2.72, "forming_Cl6–Si7_Å": 3.88, "bonded": "Rh to 2 Rh and 2 Si; C to 3 Rh; Cl to 2 Rh; Si to 3 Rh"}, "top": {"eV_against_the_top_on_the_structures_mesh": 0.0, "parting_Rh1–Cl6_Å": 3.51, "forming_Cl6–Si7_Å": 2.65, "bonded": "Rh to 2 Rh and 2 Si; C to 3 Rh; Cl to 1 Rh; Si to 3 Rh"}, "after": {"eV_against_the_top_on_the_structures_mesh": -0.02, "parting_Rh1–Cl6_Å": 3.74, "forming_Cl6–Si7_Å": 2.28, "bonded": "Rh to 2 Rh and 2 Si; C to 3 Rh; Cl to 1 Rh; Si to 4 Rh"}}, "at_the_top": {"bonds_to_the_slab_Å": {"Rh1–Si(l)": [2.3, 2.33], "Rh1–Rh(s)": [2.81, 2.88], "C4–Rh(s)": [2.03, 2.03, 2.13], "Cl6–Rh(s)": [2.38], "Si7–Rh(s)": [2.31, 2.33, 2.48]}, "own_bonds_Å": {"Rh1–C2": 1.87, "C2–O3": 1.15, "C4–O5": 1.22, "Cl6–Si7": 2.65}, "bader_charge_e": -0.48, "bader_charges_e": {"Rh1": -0.25, "C2": 0.98, "O3": -1.09, "C4": 0.62, "O5": -1.07, "Cl6": -0.47, "Si7": 0.81}, "work_function_eV": {"the_layer_alone": 5.2, "with_it": 5.52}, "wavenumbers_cm-1": "58i 41 58 73 96 111 129 152 173 203 212 227 305 312 354 386 423 439 471 1564 2015", "structure_Å": "Rh1 0.00 0.00 1.59; C2 -0.78 -0.49 3.22; O3 -1.29 -0.84 4.19; C4 2.52 0.66 1.07; O5 2.25 0.49 2.25; Cl6 -0.61 3.40 2.20; Si7 -2.97 4.16 1.25; Rh(s) -0.34 1.62 -0.76; Rh(s) 1.73 -0.16 -0.62; Si(l) 0.25 -2.01 0.45; Si(l) -1.96 -0.27 0.42; Rh(s) 2.19 2.52 0.09; Rh(s) 4.26 0.73 0.03; Rh(s) 0.05 4.18 0.05; Rh(s) -2.42 3.27 -0.81; Rh(s) -4.54 4.91 -0.52; Rh(s) -2.08 5.89 -0.02"}}, "notes": ["The equation's Si* is a further atom on the whole layer, which is often bound more weakly than the layer's own, and its coverage isn't the layer's. Handing the same piece to the layer's own atoms is another step, the plain splitting."], "doubts": ["Some of these results are doubtful; see the notes after them."], "notes_on_the_results": {"doubts": ["RhCl(CO)2* has a ligand that touches its Rh only by another atom than the usual C, which is 2.70 Å away.", "In rev-vdW-DF2 2 of 5 starts of RhCl(CO)2* didn't stay as they were. The lowest of those became Rh(CO)2* + Cl*, 0.38 eV below the given state, which may be short-lived.", "On PET-MAD 36 of 112 starts of RhCl(CO)2* broke up, so it may split as it lands. Its state is only the lowest that stayed whole."]}, "run_times": ["a search for a fragment's layers with the learned potential PET-MAD (97 atoms): 4,339 s on 16 vCPUs (AMD EPYC).", "anneals by molecular dynamics, and relaxations with a learned potential, and not DFT (76 atoms): 45 s on one shared H100.", "relaxations with a learned potential, and not DFT (76 atoms): 1 s on one shared H100.", "rev-vdW-DF2 relaxation of a slab in our DFT code, 4 runs (76 atoms): 52 to 109 s each on 16 vCPUs (AMD EPYC).", "rev-vdW-DF2 single point on a slab in our DFT code, with a search for lower electronic states, 3 runs (76 to 83 atoms): 58 to 385 s each on 16 vCPUs (AMD EPYC, Intel Xeon).", "a search for a fragment's poses with the learned potential PET-MAD (82 atoms): 1,180 s on 16 vCPUs (AMD EPYC).", "a search for a step's saddles with the learned potential PET-MAD, 2 runs (83 atoms): 2,022 to 2,521 s each on 16 vCPUs (Intel Xeon).", "rev-vdW-DF2 search for a saddle and its ends in our DFT code, with the learned potential PET-MAD choosing the steps, 3 runs (83 atoms): 837 to 2,992 s each on 16 vCPUs (AMD EPYC, Intel Xeon).", "r²SCAN+rVV10 single point on a slab in our DFT code, with a search for lower electronic states, 2 runs (76 to 83 atoms): 165 to 287 s each on 16 vCPUs (AMD EPYC).", "optB88-vdW single point on a slab in our DFT code, with a search for lower electronic states, 2 runs (76 to 83 atoms): 67 to 75 s each on 16 vCPUs (AMD EPYC, Intel Xeon).", "RPBE single point on a slab in our DFT code, with a search for lower electronic states, 2 runs (76 to 83 atoms): 55 to 62 s each on 16 vCPUs (AMD EPYC).", "rev-vdW-DF2 relaxation of a held top in our DFT code, with the learned potential PET-MAD choosing the steps (83 atoms): 135 s on 16 vCPUs (Intel Xeon).", "rev-vdW-DF2 force constants of an adsorbate by finite differences in our DFT code, 2 runs (83 atoms): 441 to 527 s each on 16 vCPUs (AMD EPYC)."]}